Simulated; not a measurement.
{"formula": "Rb2PdC2", "space_group": "P-3m1", "property": "Seebeck coefficient against doping and temperature", "of": {"carriers": "holes"}, "method": {"name": "Boltzmann equation at a constant relaxation time, on r²SCAN's bands with spin–orbit coupling", "program": "The DFT code and BoltzTraP2 26.3.1", "known_error": "In our only tests with gaps over 1 eV in r²SCAN, on three oxides and TiCoSb, whose gaps reach 2.2 eV, it fell short of all 14 measured coefficients, typically by a third."}, "notes": ["BoltzTraP2 interpolated the bands from 379 k-points that symmetry leaves distinct, and misses further points near the edges by about 1 meV.", "Each mass is that of one parabolic band with as many holes and the same conductivity or Seebeck coefficient.", "While one sign of carrier conducts, the coefficient depends on how the relaxation time changes with energy, and not on its length. The second set of values has scattering in proportion to the density of states, which in doped crystals missed measurements by more, nearly always falling short, and sometimes had the wrong sign.", "Doping only moves the Fermi level in the static crystal's bands, which is crude at 10²¹ per cm³. Phonon drag and polarons are left out, and whether the crystal can be so doped or so heated isn't calculated.", "The remaining notes are on the crystal's structure and ground state.", "In an intermetallic compound, boride, carbide or silicide of a transition metal, the gap in r²SCAN can be too wide as well as too narrow."], "caution": "Some of these results are doubtful; see the notes after them.", "structure": {"cell": {"a": 5.386, "c": 5.267}, "sites": [["Rb", "2d", "1/3", "2/3", 0.2834], ["Pd", "1a", 0, 0, 0], ["C", "2c", 0, 0, 0.3801]], "relaxed_in": "r²SCAN", "starting_structure": "a measured one from the Crystallography Open Database"}, "values": {"net_doping_per_cm3": [1e+18, 1e+19, 1e+20, 1e+21], "seebeck_coefficient_microvolt_per_K": {"300 K": [716, 518, 318, 112], "600 K": [766, 568, 369, 171], "900 K": [796, 599, 400, 201]}, "seebeck_coefficient_with_scattering_by_density_of_states_microvolt_per_K": {"300 K": [741, 543, 343, 124], "600 K": [768, 569, 370, 164], "900 K": [793, 597, 398, 199]}, "seebeck_coefficient_by_axis_microvolt_per_K": {"a": {"300 K": [646, 447, 246, 30], "600 K": [690, 492, 293, 96], "900 K": [646, 576, 381, 216]}, "c": {"300 K": [717, 518, 319, 112], "600 K": [766, 568, 369, 171], "900 K": [797, 599, 400, 201]}}, "conductivity_over_relaxation_time_1e18_per_ohm_m_s": {"300 K": [0.036, 0.36, 3.6, 35], "600 K": [0.034, 0.34, 3.4, 34], "900 K": [0.033, 0.33, 3.3, 32]}, "conductivity_over_relaxation_time_by_axis_1e18_per_ohm_m_s": {"a": {"300 K": [0.0002, 0.002, 0.019, 0.1], "600 K": [0.00011, 0.0011, 0.01, 0.07], "900 K": [8.2e-05, 0.00077, 0.0075, 0.061]}, "c": {"300 K": [0.11, 1.1, 11, 110], "600 K": [0.1, 1.0, 10, 100], "900 K": [0.099, 0.99, 9.8, 96]}}, "undoped_seebeck_coefficient_microvolt_per_K": {"900 K": -129}, "undoped_seebeck_coefficient_with_scattering_by_density_of_states_microvolt_per_K": {"900 K": -695}, "undoped_seebeck_coefficient_by_axis_microvolt_per_K": {"a": {"900 K": -1008}, "c": {"900 K": 95}}, "undoped_conductivity_over_relaxation_time_1e18_per_ohm_m_s": {"900 K": 0.0012}, "undoped_conductivity_over_relaxation_time_by_axis_1e18_per_ohm_m_s": {"a": {"900 K": 0.00035}, "c": {"900 K": 0.0028}}, "undoped_carriers_of_each_sign_per_cm3": {"900 K": 1.4e+16}, "fermi_level_below_the_valence_band_top_eV": {"300 K": [-0.17, -0.11, -0.05, 0.04], "600 K": [-0.37, -0.25, -0.13, 0.02], "900 K": [-0.58, -0.4, -0.22, -0.02]}, "conductivity_mass_in_electron_masses": {"300 K": [0.78, 0.78, 0.78, 0.8], "600 K": [0.82, 0.82, 0.82, 0.84], "900 K": [0.86, 0.86, 0.86, 0.88]}, "seebeck_mass_in_electron_masses": {"300 K": [5.6, 5.6, 5.5, 4.1], "600 K": [4.1, 4.1, 4.1, 3.7], "900 K": [3.5, 3.5, 3.5, 3.2]}, "highest_power_factor_over_relaxation_time_1e10_W_per_m_K2_s": {"300 K": 55, "600 K": 98, "900 K": 130}, "doping_at_that_power_factor_per_cm3": {"300 K": 5e+20, "600 K": 1e+21, "900 K": 1e+21}, "seebeck_coefficient_at_that_power_factor_microvolt_per_K": {"300 K": 182, "600 K": 174, "900 K": 201}, "gap_of_these_bands_eV": 1.65}, "ground_state": {"method": "r²SCAN", "program": "dft", "energy_above_hull_meV_per_atom": 0, "magnetic_order": "none"}, "notes_on_the_results": {"notes": ["The bands have a gap of 1.65 eV, against a gap of 1.73 eV without spin–orbit coupling.", "Within 0.3 eV of their top, the valence bands have maxima at L (one valley) and at L (one valley, 0.13 eV lower). Valleys with a barrier of under 15 meV between them count as one.", "The undoped values hang on the gap, and the coefficient above all on the assumption that electrons and holes have the same relaxation time. At 900 K they hold only for a perfect crystal, since a real one's defects can outnumber so few carriers. At 900 K the coefficient can be tens of μV/K off, since the sums count no state over 18 kT from the Fermi level. At 300 and 600 K the gap is too wide for the sums to give them.", "The values without an axis are for grains of all orientations side by side. It can conduct under 5% as well in the plane of a and b as it does at best, so the coefficient there is of little use.", "The highest power factor is sought among the dopings of 10¹⁷ to 10²¹ per cm³ that give the coefficient the carriers' own sign, and leave the Fermi level within 0.5 eV of the gap. At 900 K it is still rising at one of those limits."]}, "run_times": {"this_property": ["r²SCAN+SOC single point with band energies, 3 runs (5 atoms, 5×5×5 k-mesh): from 8 s (bands at 42 k-points) to 11 s (bands at 249 k-points) on 16 vCPUs (AMD EPYC), summing to 28 s.", "BoltzTraP2, band interpolation and Boltzmann transport (5 atoms, 6 bands, 379 irreducible k-points): 6 s on 4 vCPUs (AMD EPYC).", "BoltzTraP2, band interpolation and search for valleys (5 atoms, 6 bands, 379 irreducible k-points): 4 s on 4 vCPUs (AMD EPYC).", "Together these used 8.1 vCPU-minutes."]}}